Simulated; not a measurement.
{"formula": "C15H17Cl2NO", "space_group": "Cc", "property": "band gap", "method": {"name": "HSE06, without phonons or spin–orbit coupling, but for the values that name the coupling", "program": "dft", "known_error": "In our tests on crystals of molecules or rare-gas atoms, HSE06's gap was 2 to 4.6 eV narrower than our G₀W₀'s and 3.8 narrower than one measured band gap, though 0.3 above one edge of absorption."}, "notes": ["Coordinates of k are in the reciprocal axes of the conventional cell."], "structure": {"cell": {"a": 15.398, "b": 13.249, "c": 6.534, "beta": 92}, "sites": [["C", "4a", 0, 0.0715, 0], ["C", "4a", -0.0007, 0.3663, 0.4708], ["C", "4a", 0.0551, 0.1901, 0.2544], ["C", "4a", 0.0672, 0.13, 0.0826], ["C", "4a", 0.0957, 0.354, 0.438], ["C", "4a", 0.1263, 0.2568, 0.3393], ["C", "4a", 0.1368, 0.3579, 0.2334], ["C", "4a", 0.1867, 0.1594, 0.6218], ["C", "4a", 0.2542, 0.1506, 0.2979], ["C", "4a", 0.2727, 0.1279, 0.7231], ["C", "4a", 0.3391, 0.1225, 0.4077], ["C", "4a", 0.4064, 0.3664, 0.7595], ["C", "4a", 0.4193, 0.4264, 0.5888], ["C", "4a", 0.4605, 0.2371, 0.0204], ["C", "4a", 0.4738, 0.3079, 0.8445], ["H", "4a", 0.0103, 0.0255, 0.866], ["H", "4a", 0.1293, 0.1306, 0.0099], ["H", "4a", 0.1392, 0.3812, 0.5601], ["H", "4a", 0.1454, 0.0921, 0.5941], ["H", "4a", 0.1525, 0.2103, 0.7235], ["H", "4a", 0.2201, 0.0804, 0.2534], ["H", "4a", 0.2629, 0.0823, 0.8597], ["H", "4a", 0.2667, 0.1934, 0.159], ["H", "4a", 0.3099, 0.1958, 0.7659], ["H", "4a", 0.3431, 0.3646, 0.8275], ["H", "4a", 0.3767, 0.0723, 0.3124], ["H", "4a", 0.3661, 0.4709, 0.524], ["H", "4a", 0.3769, 0.1907, 0.446], ["H", "4a", 0.3913, 0.2311, 0.0496], ["H", "4a", 0.4659, 0.1026, 0.8342], ["H", "4a", 0.4918, 0.2665, 0.1616], ["H", "4a", 0.4901, 0.08, 0.0949], ["O", "4a", 0.3226, 0.0677, 0.5903], ["N", "4a", 0.2034, 0.2132, 0.4324], ["Cl", "4a", 0.0732, 0.3838, 0.0096], ["Cl", "4a", 0.241, 0.4115, 0.2196]], "relaxed_in": "r²SCAN+rVV10", "starting_structure": "a measured one from the Crystallography Open Database"}, "values": {"band_gap_eV": 4.53, "gap_type": "direct", "valence_top_at": "Γ", "conduction_bottom_at": "Γ", "least_direct_gap_eV": 4.53, "band_gap_with_spin_orbit_eV": 4.53}, "ground_state": {"method": "r²SCAN+rVV10", "program": "dft", "energy_above_hull_meV_per_atom": 247, "band_gap_eV": 3.49, "magnetic_order": "none"}, "notes_on_the_results": {"notes": ["The valence bands are as high at the zone-boundary point k = (0.5, 0.5, 0), to within 0.01 eV.", "Spin–orbit coupling doesn't change the gap in r²SCAN on this structure, and so is taken not to change HSE06's.", "The remaining notes are on the crystal's structure and ground state.", "Its volume ends 5% smaller than in the measured structure from which it began. The calculation leaves out thermal and zero-point expansion."]}, "run_times": {"this_property": ["HSE06 single point with band energies (72 atoms, 8 k-points, bands at 2 k-points): 71 s on 16 vCPUs (Intel Xeon).", "r²SCAN single point, 2 runs (72 atoms): 16 s (16 k-points) and 35 s (64 k-points) on 16 vCPUs (Intel Xeon).", "r²SCAN single point with band energies, 2 runs (72 atoms, 16 k-points): 23 s (bands at 39 k-points) and 28 s (bands at 12 k-points) on 16 vCPUs.", "r²SCAN+SOC single point with band energies (72 atoms, 16 k-points, with a search for the band edges over many further k-points): 3.8 min on 16 vCPUs (Intel Xeon).", "Together these used 1.8 vCPU-hours.", "Of these, the runs added for a study of the band edges with spin–orbit coupling (methods run: r²SCAN, r²SCAN+SOC) used 88 vCPU-minutes.", "A calculation may also rest on runs that weren't added for it."]}}